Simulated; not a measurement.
{"formula": "Rb2TiSe2S", "space_group": "P-1", "property": "spin–orbit splittings at the band edges", "method": {"name": "r²SCAN with spin–orbit coupling", "program": "dft", "known_error": "In our tests on 11 semiconductors with no atom heavier than tellurium, r²SCAN's split-off energies were typically 5% under the measured ones (in Carrier and Wei, arXiv:cond-mat/0403409), while its gaps are usually too narrow, and its spin splittings have had only one test against measurement (Sakano et al., arXiv:1205.3005)."}, "notes": ["The bands, and so the gap, were made self-consistent with spin–orbit coupling, with no atom moved.", "The crystal has an inversion, which with time reversal keeps every level twofold, so no band's spins are split.", "Coordinates of k are in the reciprocal axes of the conventional cell.", "The remaining notes are on the crystal's structure and ground state.", "The gap in r²SCAN+rVV10 is typically 20 to 30% too narrow, by our tests."], "values": {"r²SCAN_gap_without_the_coupling_eV": 1.47, "r²SCAN_gap_with_the_coupling_eV": 1.46, "valence_top_at": "near k = (0.09, 0.32, 0.31)", "conduction_bottom_at": "Γ", "valence_spin_splitting_meV": 0, "valence_spin_splitting_coefficient_α_eV_Å": 0, "conduction_spin_splitting_meV": 0, "conduction_spin_splitting_coefficient_α_eV_Å": 0}, "structure": {"cell": {"a": 7.03, "b": 7.605, "c": 8.736, "alpha": 73.78, "beta": 70.19, "gamma": 66.96}, "sites": [["Rb", "2i", 0.0848, 0.1913, 0.1473], ["Rb", "2i", 0.3477, 0.5508, 0.3118], ["Ti", "2i", 0.3727, 0.0542, 0.677], ["Se", "2i", 0.1625, 0.3682, 0.7272], ["Se", "2i", 0.3832, 0.8237, 0.9166], ["S", "2i", 0.2882, 0.9499, 0.4888]], "relaxed_in": "r²SCAN+rVV10", "starting_structure": "a calculated one from the Open Quantum Materials Database"}, "ground_state": {"method": "r²SCAN+rVV10", "program": "dft", "energy_above_hull_meV_per_atom": 22, "magnetic_order": "none"}, "notes_on_the_results": {"notes": ["Without the coupling, neither edge is a threefold level that lies clear of the other bands, so no split-off energy is given."]}, "run_times": {"this_property": ["r²SCAN single point (12 atoms, 36 k-points): 14 s on 4 vCPUs (Intel Xeon).", "r²SCAN single point (12 atoms, 120 k-points): 10 s on 16 vCPUs (Intel Xeon).", "r²SCAN single point with band energies, 2 runs (12 atoms, 36 k-points): 7 s (bands at 37 k-points) and 25 s (bands at 105 k-points) on 16 vCPUs.", "r²SCAN single point with band energies (12 atoms, 36 k-points, bands at 15 k-points): 13 s on 4 vCPUs (Intel Xeon).", "r²SCAN+SOC single point with band energies (12 atoms, 36 k-points, with a search for the band edges over many further k-points): 26 s on 16 vCPUs (Intel Xeon).", "Together these used 20 vCPU-minutes."]}}